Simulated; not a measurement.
{"formula": "IrPCl2", "space_group": "P3m1", "property": "refractive index and optical absorption", "method": {"name": "r²SCAN with spin–orbit coupling, by independent particles, with the shift that would give HSE06's gap without the coupling, and without excitons, local fields or phonons", "program": "dft", "known_error": "In our tests it missed 15 measured gaps of compounds of Tl, Pb or Bi by 0.4 eV on average, mostly too low, and eight refractive indices were 4% too high."}, "notes": ["Each transition is smeared by 0.1 eV, which limits how well an onset is placed.", "Local fields would lower the index and the absorption most for light polarised perpendicular to its layers. In our tests on four layered semiconductors, that index less the one within the layers was 0.2 to 0.6 too high, so a large birefringence may be half the real one, and a small one many times too small or of the wrong sign.", "If this gap lies between the filled and the empty d levels of Ir, excitations within that shell can absorb light far below it.", "The onsets share the error of HSE06's gap. We have no test on such crystals, and in our tests on nine compounds of Pd, Pt or Ir without moments, none an oxide, fluoride or chloride, HSE06 missed the measured gap by 0.3 eV on average, either way.", "The remaining notes are on the crystal's structure and ground state.", "In our tests on compounds of Rh, Ir, Pd, Pt or Au with oxygen or a halogen, the gap in r²SCAN+rVV10 was typically 30 to 50% narrower than HSE06's, which may itself be too wide.", "With spin–orbit coupling a gap in r²SCAN+rVV10 is usually too narrow, so it needn't be nearer the real one than the gap without."], "values": {"refractive_index_at_long_wavelengths": 2.54, "electronic_permittivity": 6.46, "refractive_index_at_589_nm": 2.69, "refractive_index_at_589_nm_by_polarisation": {"across c": 2.77, "along c": 2.53}, "birefringence_at_long_wavelengths": 0.17, "birefringence_at_589_nm": 0.243, "abbe_number": 13, "onset_of_direct_absorption_at_1_per_μm_eV": 3.4, "onset_above_band_gap_eV": 0.25, "onset_of_direct_absorption_at_10_per_μm_eV": 3.58, "direct_absorption_at_589_nm_per_μm": 0, "efficiency_of_an_ideal_solar_cell_0.5_μm_thick_by_direct_absorption_percent": 1.5}, "structure": {"cell": {"a": 3.486, "c": 7.612}, "sites": [["Ir", "1a", 0, 0, 0], ["P", "1b", "1/3", "2/3", 0.1333], ["Cl", "1b", "1/3", "2/3", 0.3989], ["Cl", "1c", "2/3", "1/3", 0.7853]], "relaxed_in": "r²SCAN+rVV10", "starting_structure": "a calculated one from the Alexandria database"}, "ground_state": {"method": "r²SCAN+rVV10", "program": "dft", "energy_above_hull_meV_per_atom": 0, "magnetic_order": "none"}, "notes_on_the_results": {"notes": ["Every transition is moved up by 0.86 eV, which without the coupling would make the least direct gap 3.74 eV, as in HSE06. The coupling narrows r²SCAN's least direct gap by 0.35 eV, to 2.53 eV, which the shift makes 3.39 eV. It narrows r²SCAN's band gap by 0.32 eV, and the same change turns the 3.47 eV in HSE06 into 3.15 eV.", "The polarisations' onsets lie close together: their spread, from where one reaches 1 per μm to where all do, is 0.07 eV.", "Up to 10 eV, the mean ε₂, smoothed by 0.1 eV, has peaks of 6.0 at 3.9 eV, 8.8 at 5.1 eV, 8.2 at 6.1 eV and 5.6 at 8.3 eV.", "Sunlight (AM1.5G) offers 1.2 mA/cm² above the band gap of 3.15 eV, of which a film 500 nm thick on a mirror, with no reflection at its front, absorbs 0.6 by direct transitions. With only the radiative loss of a perfect absorber with that gap, a film's efficiency would be 1.5%.", "Without the coupling, by the same functional and shift, absorption would reach 1 per μm at 3.74 eV, which is 0.27 eV above its band gap of 3.47 eV; the index at 589 nm would be 2.68; the Abbe number would be 14.0; a film's efficiency would be 0.4%."]}, "run_times": {"this_property": ["r²SCAN single point, 2 runs (4 atoms): 4 s (144 k-points) and 4 s (540 k-points) on 4 vCPUs (AMD EPYC).", "r²SCAN single point with band energies, 3 runs (4 atoms, 144 k-points): from 3 s (bands at 25 k-points) to 6 s (bands at 102 k-points) on 4 vCPUs (AMD EPYC), summing to 13 s.", "HSE06 single point with band energies (4 atoms, 144 k-points, bands at 5 k-points): 14 s on 16 vCPUs (AMD EPYC).", "r²SCAN+SOC single point with band energies (4 atoms, 144 k-points, with a search for the band edges over many further k-points): 7 s on 4 vCPUs (AMD EPYC).", "r²SCAN+SOC single point with independent-particle optics (4 atoms, 243 k-points, 52,488-point k-mesh for the optics, 80 bands): 8.8 min on 16 vCPUs (AMD EPYC).", "r²SCAN single point with independent-particle optics (4 atoms, 243 k-points, 52,488-point k-mesh for the optics, 40 bands): 72 s on 16 vCPUs (AMD EPYC).", "r²SCAN single point with independent-particle optics (4 atoms, 243 k-points, 40 bands, k·p interpolation between the k-points): 20 s on 4 vCPUs (AMD EPYC).", "Together these used 2.8 vCPU-hours."]}}